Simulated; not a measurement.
{"formula": "TbHo3S6", "space_group": "P2_1/m", "property": "point defect", "of": {"defect": "Tb vacancy"}, "method": {"name": "HSE06 supercell at one k-point, with the atoms held where r²SCAN left them after a search in PBEsol, and corrected for its size", "program": "VASP 6.6.1, with our DFT code for the band gap and the permittivities, and pydefect 0.10.1 for the correction"}, "notes": ["Charges from +1 to −3 were calculated, in a supercell of 60 atoms whose images lie 11.0 Å apart. There, at one mean-value k-point, away from Γ, VASP relaxed 43 defect structures with PBEsol, and then, with r²SCAN, the best at each charge that the defect held. A relaxation stops, often at its first step in the second functional, once it is predicted to gain under 4 meV more in the first or 8 meV in the second, and that gain is counted. One that runs out of steps may have up to 50 meV left. The size correction (after Kumagai and Oba) uses a static permittivity of 14.6 to 17.7 by axis.", "At a charge of −1 or above, the vacancy's holes can bond the anions around it in many ways. So further starting structures brought those anions together, or moved one towards the empty site. The most promising new structures, if any, were also relaxed in r²SCAN, and count where it finds them clearly lower. A still lower one isn't ruled out.", "Only the nearest neighbours are listed, so longer bonds may be left out.", "The remaining notes are on the crystal's structure and ground state.", "Tb and Ho are calculated as trivalent, with their 4f electrons held in the core, so those moments and levels are left out. Their PAW files are pslibrary's, regenerated with an added f projector that was set by agreement with VASP.", "The gap in r²SCAN is typically 20 to 30% too narrow, by our tests."], "structure": {"cell": {"a": 10.966, "b": 3.925, "c": 11.233, "beta": 108.77}, "sites": [["Tb", "2e", 0.0452, 0.25, 0.1913], ["Ho", "2e", 0.1611, 0.25, 0.5843], ["Ho", "2e", 0.4343, 0.25, 0.3317], ["Ho", "2e", 0.682, 0.25, 0.0032], ["S", "2e", 0.1122, 0.25, 0.9626], ["S", "2e", 0.3973, 0.25, 0.5623], ["S", "2e", 0.4774, 0.25, 0.1127], ["S", "2e", 0.7433, 0.25, 0.7757], ["S", "2e", 0.8077, 0.25, 0.2509], ["S", "2e", 0.9184, 0.25, 0.5975]], "relaxed_in": "r²SCAN", "starting_structure": "a calculated one from the Alexandria database"}, "values": {"host_band_gap_eV": 1.9, "stable_charges": [1, -1, -3], "transition_levels": [{"charges": "+1/-1", "above_valence_band_eV": 0.72, "below_conduction_band_eV": 1.17}, {"charges": "-1/-3", "above_valence_band_eV": 1.04, "below_conduction_band_eV": 0.85}]}, "ground_state": {"method": "r²SCAN", "program": "our DFT code", "energy_above_hull_meV_per_atom": 3, "magnetic_order_without_4f_moments": "none"}, "notes_on_the_results": {"notes": ["VASP then ran HSE06 on six of the defect's structures and on the perfect cell, with the atoms held. Those are the states that were stable in r²SCAN or might become so, and the hybrid hasn't tested any other charge. The valence-band top is the perfect cell's highest level, moved by r²SCAN's step from its k-point to the true top, and the gap of 1.9 eV is HSE06's by our DFT code. The 4f electrons of Tb and Ho are held in the core, so any band edge, level or trapping that they would bring is left out.", "As the Fermi level rises through the gap, the defect's charge goes from +1 to −1, then −3. (+1/−1) lies 0.72 eV above the valence-band top and 1.17 eV below the conduction-band bottom. It takes more than one electron at once (negative U), and there the charge 0 lies 0.68 eV higher. (−1/−3) lies 1.04 eV above the valence-band top and 0.85 eV below the conduction-band bottom. It takes more than one electron at once (negative U), and there the charge −2 lies 0.33 eV higher.", "Counting from the valence-band top, the study from r²SCAN's energies, in the same gap, has (+1/−1) at 0.67 eV; (−1/−3) at 0.95 eV.", "At a charge of −3, its 8 nearest S (at first 2.81 to 3.00 Å away) move about 0.1 Å outwards. At a charge of −1, its 8 nearest S (at first 2.81 to 3.00 Å away) move by up to 0.2 Å outwards and 0.6 Å inwards, and two S have formed a bond of 2.11 Å. At a charge of +1, one S atom nearby moves 2.2 Å towards the site, and then has 2 S at 2.09 to 2.16 Å."], "on_the_method": {"known_error": "This sort of defect wasn't checked systematically, but donors' levels deeper than 0.1 eV were 0.3 eV from measured ones on average, and anion vacancies' 0.5 eV."}}, "run_times": {"this_property": ["Our DFT code, r²SCAN single point (20 atoms, 24 k-points): 16 s on 4 vCPUs (Intel Xeon).", "Our DFT code, HSE06 single point (20 atoms, 48 k-points): 2.0 min on 32 vCPUs (Intel Xeon).", "Our DFT code, r²SCAN single point with band energies (20 atoms, 48 k-points, bands at 4 k-points): 31 s on 4 vCPUs (Intel Xeon).", "Our DFT code, r²SCAN DFPT Γ-point phonons, permittivity and Born charges with their ground state (20 atoms, 48 k-points, 336-point k-mesh for the field's response in a reduced basis): 26 min on 16 vCPUs (Intel Xeon).", "pydefect, finite-size charge corrections, 56 runs: 2 to 5 s each on 4 vCPUs, summing to 2.1 min.", "Its runs, timed or not, include those on the perfect crystal, and the semilocal search for the defect's structures."]}}